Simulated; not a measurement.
{"material": "amorphous Ta₀.₆Ba₀.₄O₁.₉ on GaN", "family": "amorphous insulators on GaN and silicon carbide", "design": {"channel": "GaN", "host": "Ta", "guest": "Ba", "share": 0.4, "nitrogen": 0}, "what": "one periodic stack of amorphous Ta₀.₆Ba₀.₄O₁.₉ and GaN(0001), with two interfaces", "formula": "Ba13Ga120Ta20H18N120O72", "method": "Quenched from the melt with the learned potential PET-MAD, and partly relaxed in r²SCAN with the channel's inner planes held. The barriers use this stack's line-up, HSE06 edges for the channel, and dielectric-dependent PBE0 edges for the vibrating glass. The channel is two mirrored halves, whose backs are capped with hydrogen and face each other across a gap.", "check_against_measurements": {"summary": "Barriers for holes were compared with 18 photoemission values from three groups, mostly of simple oxides on GaN. A change of insulator within one group's values was 0.63 eV off, against 1.03 eV for predicting no change, but among the metal oxides alone it was hardly better than predicting no change. Barriers for electrons failed the same check (1.6 eV off, no better than no change), and oxynitrides, the interface's own dipole and the other properties are unchecked.", "properties": {"barrier for holes": {"bar": "missed, with an error in a change of 0.63 eV, where 0.5 was allowed and predicting no change gives 1.03", "least_change_taken_as_resolved": "0.65 eV"}}, "failed": {"barrier for electrons": "an error in a change of 1.63 eV, against a bar of 0.50 and 1.60 for predicting no change"}}, "known_limit": "Against 12 measured cases on GaN and SiC, ten of this method's conduction edges were within about 0.8 eV, as often high as low. MgO's was about 3 eV too low, and that of an oxide of Al and Ti 1.5 eV too high. So a change in the barrier for electrons between insulators was no better than predicting none.", "caveats": ["By our own rule, a cell is partly crystallised if its cations' strongest Bragg peak is over half a perfect crystal's. Glassy ones have 0.15 to 0.4 of it, and some lie between.", "The hybrid's gaps of these glasses can miss those of real films by about 2 eV either way. Silica's is 9.9 eV against a measured 8.9 (Afanas'ev and Stesmans, 2000), and MgO's barriers on GaN are 2.3 eV for holes and 0.1 for electrons, against a measured 1.2 and 2.8 (Supardan and colleagues, 2019)."], "against_photoemission": "This very pair wasn't compared. In the check's Ta₂O₅ on GaN, the insulator's conduction edge over the channel's valence edge is 0.78 eV above one group's measured value, and the barrier for holes is 0.44 eV above one group's measured value. This design may miss by another amount.", "quench_ps": 13.8, "partly_crystallised": false, "strongest_bragg_peak_of_the_cations": 0.277, "barriers_ev": {"electrons": 1.922, "holes": 1.341}, "r2scan_gap_at_one_k_point_ev": 2.332, "largest_force_left_ev_angstrom": 0.071, "structure_from_learned_potential": {"lattice_angstrom": [[9.567, 5.524, 0.0], [-9.567, 5.524, 0.0], [0.0, 0.0, 48.871]], "sites_fractional": [["Ga", 0.9967, 0.5043, 0.5728], ["Ga", 0.1686, 0.8398, 0.5753], ["Ga", 0.0001, 0.0048, 0.5738], ["Ga", 0.1645, 0.3389, 0.5755], ["Ga", 0.3333, 0.6706, 0.5729], ["Ga", 0.3349, 0.1725, 0.5744], ["Ga", 0.4932, 0.503, 0.5721], ["Ga", 0.6651, 0.836, 0.5734], ["Ga", 0.4961, 0.0007, 0.5749], ["Ga", 0.6642, 0.3344, 0.573], ["Ga", 0.8326, 0.6719, 0.5732], ["Ga", 0.8333, 0.1715, 0.574], ["N", 0.1656, 0.6721, 0.561], ["N", 0.3323, 0.0051, 0.5606], ["N", 0.1675, 0.1733, 0.562], ["N", 0.3284, 0.5019, 0.5601], ["N", 0.4996, 0.8362, 0.5609], ["N", 0.4991, 0.3375, 0.5604], ["N", 0.6644, 0.6698, 0.5606], ["N", 0.8317, 0.0034, 0.5606], ["N", 0.6648, 0.168, 0.5615], ["N", 0.8307, 0.5034, 0.5606], ["N", 0.0001, 0.837, 0.5615], ["N", 0.9981, 0.337, 0.5609], ["Ga", 0.1667, 0.668, 0.5211], ["Ga", 0.3331, 0.0005, 0.5212], ["Ga", 0.1673, 0.168, 0.5215], ["Ga", 0.3321, 0.4998, 0.5206], ["Ga", 0.5001, 0.834, 0.5209], ["Ga", 0.4995, 0.3333, 0.5207], ["Ga", 0.6665, 0.6673, 0.5207], ["Ga", 0.8331, 0.0005, 0.5209], ["Ga", 0.6663, 0.1663, 0.5212], ["Ga", 0.833, 0.5004, 0.5207], ["Ga", 0.0007, 0.834, 0.5213], ["Ga", 0.0001, 0.3335, 0.521], ["N", 0.0, 0.5, 0.5079], ["N", 0.1667, 0.8333, 0.5079], ["N", 0.0, 0.0, 0.5079], ["N", 0.1667, 0.3333, 0.5079], ["N", 0.3333, 0.6667, 0.5079], ["N", 0.3333, 0.1667, 0.5079], ["N", 0.5, 0.5, 0.5079], ["N", 0.6667, 0.8333, 0.5079], ["N", 0.5, 0.0, 0.5079], ["N", 0.6667, 0.3333, 0.5079], ["N", 0.8333, 0.6667, 0.5079], ["N", 0.8333, 0.1667, 0.5079], ["Ga", 0.0, 0.5, 0.4678], ["Ga", 0.1667, 0.8333, 0.4678], ["Ga", 0.0, 0.0, 0.4678], ["Ga", 0.1667, 0.3333, 0.4678], ["Ga", 0.3333, 0.6667, 0.4678], ["Ga", 0.3333, 0.1667, 0.4678], ["Ga", 0.5, 0.5, 0.4678], ["Ga", 0.6667, 0.8333, 0.4678], ["Ga", 0.5, 0.0, 0.4678], ["Ga", 0.6667, 0.3333, 0.4678], ["Ga", 0.8333, 0.6667, 0.4678], ["Ga", 0.8333, 0.1667, 0.4678], ["N", 0.1667, 0.6667, 0.4547], ["N", 0.3333, 1.0, 0.4547], ["N", 0.1667, 0.1667, 0.4547], ["N", 0.3333, 0.5, 0.4547], ["N", 0.5, 0.8333, 0.4547], ["N", 0.5, 0.3333, 0.4547], ["N", 0.6667, 0.6667, 0.4547], ["N", 0.8333, 1.0, 0.4547], ["N", 0.6667, 0.1667, 0.4547], ["N", 0.8333, 0.5, 0.4547], ["N", 0.0, 0.8333, 0.4547], ["N", 1.0, 0.3333, 0.4547], ["Ga", 0.1667, 0.6667, 0.4147], ["Ga", 0.3333, 1.0, 0.4147], ["Ga", 0.1667, 0.1667, 0.4147], ["Ga", 0.3333, 0.5, 0.4147], ["Ga", 0.5, 0.8333, 0.4147], ["Ga", 0.5, 0.3333, 0.4147], ["Ga", 0.6667, 0.6667, 0.4147], ["Ga", 0.8333, 1.0, 0.4147], ["Ga", 0.6667, 0.1667, 0.4147], ["Ga", 0.8333, 0.5, 0.4147], ["Ga", 0.0, 0.8333, 0.4147], ["Ga", 1.0, 0.3333, 0.4147], ["N", 0.0, 0.5, 0.4016], ["N", 0.1667, 0.8333, 0.4016], ["N", 0.0, 0.0, 0.4016], ["N", 0.1667, 0.3333, 0.4016], ["N", 0.3333, 0.6667, 0.4016], ["N", 0.3333, 0.1667, 0.4016], ["N", 0.5, 0.5, 0.4016], ["N", 0.6667, 0.8333, 0.4016], ["N", 0.5, 0.0, 0.4016], ["N", 0.6667, 0.3333, 0.4016], ["N", 0.8333, 0.6667, 0.4016], ["N", 0.8333, 0.1667, 0.4016], ["Ga", 0.0, 0.5, 0.3615], ["Ga", 0.1667, 0.8333, 0.3615], ["Ga", 0.0, 0.0, 0.3615], ["Ga", 0.1667, 0.3333, 0.3615], ["Ga", 0.3333, 0.6667, 0.3615], ["Ga", 0.3333, 0.1667, 0.3615], ["Ga", 0.5, 0.5, 0.3615], ["Ga", 0.6667, 0.8333, 0.3615], ["Ga", 0.5, 0.0, 0.3615], ["Ga", 0.6667, 0.3333, 0.3615], ["Ga", 0.8333, 0.6667, 0.3615], ["Ga", 0.8333, 0.1667, 0.3615], ["N", 0.1667, 0.6667, 0.3484], ["N", 0.3333, 1.0, 0.3484], ["N", 0.1667, 0.1667, 0.3484], ["N", 0.3333, 0.5, 0.3484], ["N", 0.5, 0.8333, 0.3484], ["N", 0.5, 0.3333, 0.3484], ["N", 0.6667, 0.6667, 0.3484], ["N", 0.8333, 1.0, 0.3484], ["N", 0.6667, 0.1667, 0.3484], ["N", 0.8333, 0.5, 0.3484], ["N", 0.0, 0.8333, 0.3484], ["N", 1.0, 0.3333, 0.3484], ["H", 0.3333, 1.0, 0.3276], ["H", 0.1667, 0.1667, 0.3276], ["H", 0.3333, 0.5, 0.3276], ["H", 0.5, 0.8333, 0.3276], ["H", 0.6667, 0.6667, 0.3276], ["H", 0.6667, 0.1667, 0.3276], ["H", 0.8333, 0.5, 0.3276], ["H", 0.0, 0.8333, 0.3276], ["H", 1.0, 0.3333, 0.3276], ["Ga", 0.9972, 0.5036, 0.001], ["Ga", 0.1751, 0.8436, 0.9963], ["Ga", 0.9963, 0.9985, 0.9982], ["Ga", 0.1683, 0.3323, 0.9998], ["Ga", 0.3351, 0.6682, 0.9997], ["Ga", 0.3315, 0.175, 0.0017], ["Ga", 0.5219, 0.5093, 0.9999], ["Ga", 0.6684, 0.8386, 0.0015], ["Ga", 0.5069, 0.9983, 0.002], ["Ga", 0.6561, 0.3253, 0.9982], ["Ga", 0.811, 0.6527, 0.9987], ["Ga", 0.8355, 0.1739, 0.0027], ["N", 0.1684, 0.6726, 0.0119], ["N", 0.3386, 0.0072, 0.0133], ["N", 0.1599, 0.1639, 0.0131], ["N", 0.3414, 0.5008, 0.0109], ["N", 0.4983, 0.8295, 0.014], ["N", 0.4997, 0.3365, 0.0142], ["N", 0.6688, 0.6791, 0.0161], ["N", 0.8361, 0.0052, 0.0138], ["N", 0.668, 0.168, 0.0145], ["N", 0.8264, 0.4943, 0.0121], ["N", 0.9943, 0.8265, 0.0089], ["N", 0.0054, 0.3399, 0.0135], ["Ga", 0.1674, 0.6686, 0.0524], ["Ga", 0.3338, 0.0006, 0.0529], ["Ga", 0.1653, 0.166, 0.0531], ["Ga", 0.3354, 0.5003, 0.0521], ["Ga", 0.4999, 0.8325, 0.0536], ["Ga", 0.5005, 0.3339, 0.0534], ["Ga", 0.667, 0.6681, 0.0544], ["Ga", 0.834, 0.0003, 0.0533], ["Ga", 0.6666, 0.1674, 0.0537], ["Ga", 0.8316, 0.4988, 0.0525], ["Ga", 0.9992, 0.832, 0.0512], ["Ga", 0.0011, 0.3344, 0.0534], ["N", 0.0, 0.5, 0.0662], ["N", 0.1667, 0.8333, 0.0662], ["N", 0.0, 0.0, 0.0662], ["N", 0.1667, 0.3333, 0.0662], ["N", 0.3333, 0.6667, 0.0662], ["N", 0.3333, 0.1667, 0.0662], ["N", 0.5, 0.5, 0.0662], ["N", 0.6667, 0.8333, 0.0662], ["N", 0.5, 0.0, 0.0662], ["N", 0.6667, 0.3333, 0.0662], ["N", 0.8333, 0.6667, 0.0662], ["N", 0.8333, 0.1667, 0.0662], ["Ga", 0.0, 0.5, 0.1063], ["Ga", 0.1667, 0.8333, 0.1063], ["Ga", 0.0, 0.0, 0.1063], ["Ga", 0.1667, 0.3333, 0.1063], ["Ga", 0.3333, 0.6667, 0.1063], ["Ga", 0.3333, 0.1667, 0.1063], ["Ga", 0.5, 0.5, 0.1063], ["Ga", 0.6667, 0.8333, 0.1063], ["Ga", 0.5, 0.0, 0.1063], ["Ga", 0.6667, 0.3333, 0.1063], ["Ga", 0.8333, 0.6667, 0.1063], ["Ga", 0.8333, 0.1667, 0.1063], ["N", 0.1667, 0.6667, 0.1194], ["N", 0.3333, 1.0, 0.1194], ["N", 0.1667, 0.1667, 0.1194], ["N", 0.3333, 0.5, 0.1194], ["N", 0.5, 0.8333, 0.1194], ["N", 0.5, 0.3333, 0.1194], ["N", 0.6667, 0.6667, 0.1194], ["N", 0.8333, 1.0, 0.1194], ["N", 0.6667, 0.1667, 0.1194], ["N", 0.8333, 0.5, 0.1194], ["N", 0.0, 0.8333, 0.1194], ["N", 1.0, 0.3333, 0.1194], ["Ga", 0.1667, 0.6667, 0.1594], ["Ga", 0.3333, 1.0, 0.1594], ["Ga", 0.1667, 0.1667, 0.1594], ["Ga", 0.3333, 0.5, 0.1594], ["Ga", 0.5, 0.8333, 0.1594], ["Ga", 0.5, 0.3333, 0.1594], ["Ga", 0.6667, 0.6667, 0.1594], ["Ga", 0.8333, 1.0, 0.1594], ["Ga", 0.6667, 0.1667, 0.1594], ["Ga", 0.8333, 0.5, 0.1594], ["Ga", 0.0, 0.8333, 0.1594], ["Ga", 1.0, 0.3333, 0.1594], ["N", 0.0, 0.5, 0.1725], ["N", 0.1667, 0.8333, 0.1725], ["N", 0.0, 0.0, 0.1725], ["N", 0.1667, 0.3333, 0.1725], ["N", 0.3333, 0.6667, 0.1725], ["N", 0.3333, 0.1667, 0.1725], ["N", 0.5, 0.5, 0.1725], ["N", 0.6667, 0.8333, 0.1725], ["N", 0.5, 0.0, 0.1725], ["N", 0.6667, 0.3333, 0.1725], ["N", 0.8333, 0.6667, 0.1725], ["N", 0.8333, 0.1667, 0.1725], ["Ga", 0.0, 0.5, 0.2126], ["Ga", 0.1667, 0.8333, 0.2126], ["Ga", 0.0, 0.0, 0.2126], ["Ga", 0.1667, 0.3333, 0.2126], ["Ga", 0.3333, 0.6667, 0.2126], ["Ga", 0.3333, 0.1667, 0.2126], ["Ga", 0.5, 0.5, 0.2126], ["Ga", 0.6667, 0.8333, 0.2126], ["Ga", 0.5, 0.0, 0.2126], ["Ga", 0.6667, 0.3333, 0.2126], ["Ga", 0.8333, 0.6667, 0.2126], ["Ga", 0.8333, 0.1667, 0.2126], ["N", 0.1667, 0.6667, 0.2257], ["N", 0.3333, 1.0, 0.2257], ["N", 0.1667, 0.1667, 0.2257], ["N", 0.3333, 0.5, 0.2257], ["N", 0.5, 0.8333, 0.2257], ["N", 0.5, 0.3333, 0.2257], ["N", 0.6667, 0.6667, 0.2257], ["N", 0.8333, 1.0, 0.2257], ["N", 0.6667, 0.1667, 0.2257], ["N", 0.8333, 0.5, 0.2257], ["N", 0.0, 0.8333, 0.2257], ["N", 1.0, 0.3333, 0.2257], ["H", 0.3333, 1.0, 0.2465], ["H", 0.1667, 0.1667, 0.2465], ["H", 0.3333, 0.5, 0.2465], ["H", 0.5, 0.8333, 0.2465], ["H", 0.6667, 0.6667, 0.2465], ["H", 0.6667, 0.1667, 0.2465], ["H", 0.8333, 0.5, 0.2465], ["H", 0.0, 0.8333, 0.2465], ["H", 1.0, 0.3333, 0.2465], ["O", 0.8277, 0.1694, 0.9644], ["O", 0.952, 0.1896, 0.6934], ["Ta", 0.4763, 0.5293, 0.8686], ["O", 0.8389, 0.1682, 0.6125], ["O", 0.7628, 0.2751, 0.7101], ["O", 0.8765, 0.6604, 0.7919], ["Ta", 0.2728, 0.3045, 0.7418], ["O", 0.6379, 0.5373, 0.8569], ["Ta", 0.4151, 0.0757, 0.953], ["O", 0.4724, 0.9897, 0.6115], ["O", 0.302, 0.2699, 0.7066], ["O", 0.1633, 0.1401, 0.8089], ["O", 0.4239, 0.0891, 0.9163], ["Ta", 0.1573, 0.5302, 0.6289], ["O", 0.8741, 0.5715, 0.9014], ["O", 0.1323, 0.4468, 0.6644], ["O", 0.4589, 0.0517, 0.6617], ["O", 0.8878, 0.1272, 0.8001], ["O", 0.0414, 0.0784, 0.8657], ["O", 0.6633, 0.5488, 0.9722], ["O", 0.1809, 0.6076, 0.85], ["O", 0.1989, 0.1023, 0.7502], ["O", 0.5935, 0.251, 0.9637], ["Ta", 0.8249, 0.0067, 0.629], ["Ba", 0.4269, 0.8154, 0.9159], ["O", 0.1483, 0.7507, 0.7063], ["O", 0.647, 0.7827, 0.7621], ["O", 0.3643, 0.7295, 0.8036], ["O", 0.1531, 0.5034, 0.9106], ["O", 0.0543, 0.4671, 0.7198], ["Ta", 0.9845, 0.7973, 0.8154], ["O", 0.9549, 0.1322, 0.9127], ["O", 0.2026, 0.6911, 0.655], ["Ba", 0.6278, 0.4287, 0.9262], ["O", 0.7919, 0.0562, 0.7317], ["O", 0.8198, 0.091, 0.8546], ["O", 0.3149, 0.6487, 0.9608], ["O", 0.983, 0.0137, 0.6108], ["O", 0.3986, 0.3063, 0.772], ["Ba", 0.7295, 0.2644, 0.6583], ["O", 0.1812, 0.8664, 0.6127], ["O", 0.8285, 0.3586, 0.8204], ["O", 0.491, 0.5041, 0.6101], ["O", 0.6858, 0.8593, 0.9636], ["Ta", 0.9447, 0.7446, 0.8858], ["Ta", 0.3124, 0.1069, 0.7845], ["Ta", 0.8484, 0.0078, 0.8842], ["Ta", 0.9372, 0.3232, 0.7982], ["O", 0.1104, 0.4978, 0.792], ["Ta", 0.1512, 0.4927, 0.9474], ["O", 0.9931, 0.7191, 0.8494], ["O", 0.15, 0.899, 0.7961], ["O", 0.0007, 0.512, 0.611], ["Ba", 0.1731, 0.7112, 0.7589], ["O", 0.8099, 0.6614, 0.6114], ["O", 0.7039, 0.9644, 0.9115], ["O", 0.8549, 0.2989, 0.7638], ["O", 0.6231, 0.8034, 0.7003], ["Ba", 0.9344, 0.9746, 0.7609], ["O", 0.9172, 0.9799, 0.6605], ["O", 0.1623, 0.3716, 0.6127], ["O", 0.1586, 0.3386, 0.9612], ["O", 0.5077, 0.9759, 0.9643], ["O", 0.2073, 0.0146, 0.6598], ["Ta", 0.2528, 0.5654, 0.8212], ["O", 0.0009, 0.4999, 0.9627], ["Ba", 0.5658, 0.9739, 0.7835], ["O", 0.3702, 0.495, 0.8349], ["O", 0.0711, 0.3238, 0.8304], ["Ba", 0.6209, 0.4266, 0.808], ["Ba", 0.1979, 0.1499, 0.9167], ["O", 0.236, 0.905, 0.9611], ["Ta", 0.0899, 0.582, 0.6879], ["O", 0.3288, 0.1868, 0.9639], ["Ba", 0.477, 0.8182, 0.6522], ["Ta", 0.8161, 0.9835, 0.6959], ["Ta", 0.9065, 0.2689, 0.7254], ["Ba", 0.3231, 0.032, 0.7084], ["O", 0.4014, 0.5179, 0.7378], ["O", 0.6761, 0.8507, 0.6121], ["O", 0.6471, 0.4952, 0.6608], ["Ta", 0.8201, 0.0223, 0.9462], ["O", 0.9121, 0.9057, 0.7101], ["O", 0.3521, 0.1796, 0.6126], ["O", 0.9232, 0.5341, 0.6736], ["O", 0.6618, 0.3511, 0.611], ["O", 0.4064, 0.3949, 0.896], ["Ba", 0.9612, 0.4139, 0.8725], ["Ta", 0.0179, 0.1274, 0.8292], ["O", 0.3253, 0.6574, 0.6107], ["O", 0.5086, 0.6939, 0.8831], ["Ta", 0.6463, 0.5023, 0.6247], ["O", 0.4569, 0.1589, 0.8089], ["O", 0.9091, 0.9126, 0.8196], ["Ta", 0.333, 0.024, 0.6323], ["O", 0.7208, 0.018, 0.6608], ["O", 0.4194, 0.7958, 0.7393], ["O", 0.975, 0.0121, 0.9601], ["Ba", 0.1721, 0.2307, 0.6592], ["O", 0.1, 0.8693, 0.9024], ["Ta", 0.5251, 0.7144, 0.7339], ["O", 0.3732, 0.0099, 0.7622], ["O", 0.8257, 0.8232, 0.8852], ["O", 0.0926, 0.2753, 0.7473], ["Ba", 0.9809, 0.7848, 0.6549]]}, "structure_after_r2scan": {"lattice_angstrom": [[9.567, 5.524, 0.0], [-9.567, 5.524, 0.0], [0.0, 0.0, 48.871]], "sites_fractional": [["Ga", 0.9967, 0.5005, 0.5732], ["Ga", 0.1678, 0.8354, 0.575], ["Ga", 0.0004, 0.0031, 0.5739], ["Ga", 0.1648, 0.335, 0.575], ["Ga", 0.3322, 0.6668, 0.5731], ["Ga", 0.3345, 0.1685, 0.5748], ["Ga", 0.4935, 0.5, 0.5726], ["Ga", 0.6646, 0.8322, 0.573], ["Ga", 0.4957, 0.9972, 0.5747], ["Ga", 0.6643, 0.3313, 0.5731], ["Ga", 0.8331, 0.6692, 0.5734], ["Ga", 0.8325, 0.1676, 0.5747], ["N", 0.165, 0.6682, 0.561], ["N", 0.332, 0.002, 0.5606], ["N", 0.1683, 0.1703, 0.5618], ["N", 0.3292, 0.4993, 0.5602], ["N", 0.4988, 0.8326, 0.5608], ["N", 0.4986, 0.3341, 0.5607], ["N", 0.6647, 0.6665, 0.5606], ["N", 0.8313, 0.0007, 0.5606], ["N", 0.6649, 0.1651, 0.5616], ["N", 0.8313, 0.5007, 0.5608], ["N", 0.0, 0.835, 0.5616], ["N", 0.9974, 0.333, 0.5611], ["Ga", 0.1665, 0.6674, 0.5211], ["Ga", 0.3331, 0.0004, 0.5212], ["Ga", 0.1675, 0.1677, 0.5215], ["Ga", 0.3324, 0.4996, 0.5207], ["Ga", 0.4999, 0.8335, 0.521], ["Ga", 0.4994, 0.3329, 0.5209], ["Ga", 0.6665, 0.6668, 0.5208], ["Ga", 0.8332, 0.0004, 0.521], ["Ga", 0.6664, 0.166, 0.5214], ["Ga", 0.8332, 0.5002, 0.5208], ["Ga", 0.0006, 0.8338, 0.5213], ["Ga", 0.9998, 0.3329, 0.5212], ["N", 0.0, 0.5, 0.5079], ["N", 0.1667, 0.8333, 0.5079], ["N", 0.0, 0.0, 0.5079], ["N", 0.1667, 0.3333, 0.5079], ["N", 0.3333, 0.6667, 0.5079], ["N", 0.3333, 0.1667, 0.5079], ["N", 0.5, 0.5, 0.5079], ["N", 0.6667, 0.8333, 0.5079], ["N", 0.5, 0.0, 0.5079], ["N", 0.6667, 0.3333, 0.5079], ["N", 0.8333, 0.6667, 0.5079], ["N", 0.8333, 0.1667, 0.5079], ["Ga", 0.0, 0.5, 0.4678], ["Ga", 0.1667, 0.8333, 0.4678], ["Ga", 0.0, 0.0, 0.4678], ["Ga", 0.1667, 0.3333, 0.4678], ["Ga", 0.3333, 0.6667, 0.4678], ["Ga", 0.3333, 0.1667, 0.4678], ["Ga", 0.5, 0.5, 0.4678], ["Ga", 0.6667, 0.8333, 0.4678], ["Ga", 0.5, 0.0, 0.4678], ["Ga", 0.6667, 0.3333, 0.4678], ["Ga", 0.8333, 0.6667, 0.4678], ["Ga", 0.8333, 0.1667, 0.4678], ["N", 0.1667, 0.6667, 0.4547], ["N", 0.3333, 1.0, 0.4547], ["N", 0.1667, 0.1667, 0.4547], ["N", 0.3333, 0.5, 0.4547], ["N", 0.5, 0.8333, 0.4547], ["N", 0.5, 0.3333, 0.4547], ["N", 0.6667, 0.6667, 0.4547], ["N", 0.8333, 1.0, 0.4547], ["N", 0.6667, 0.1667, 0.4547], ["N", 0.8333, 0.5, 0.4547], ["N", 0.0, 0.8333, 0.4547], ["N", 1.0, 0.3333, 0.4547], ["Ga", 0.1667, 0.6667, 0.4147], ["Ga", 0.3333, 1.0, 0.4147], ["Ga", 0.1667, 0.1667, 0.4147], ["Ga", 0.3333, 0.5, 0.4147], ["Ga", 0.5, 0.8333, 0.4147], ["Ga", 0.5, 0.3333, 0.4147], ["Ga", 0.6667, 0.6667, 0.4147], ["Ga", 0.8333, 1.0, 0.4147], ["Ga", 0.6667, 0.1667, 0.4147], ["Ga", 0.8333, 0.5, 0.4147], ["Ga", 0.0, 0.8333, 0.4147], ["Ga", 1.0, 0.3333, 0.4147], ["N", 0.0, 0.5, 0.4016], ["N", 0.1667, 0.8333, 0.4016], ["N", 0.0, 0.0, 0.4016], ["N", 0.1667, 0.3333, 0.4016], ["N", 0.3333, 0.6667, 0.4016], ["N", 0.3333, 0.1667, 0.4016], ["N", 0.5, 0.5, 0.4016], ["N", 0.6667, 0.8333, 0.4016], ["N", 0.5, 0.0, 0.4016], ["N", 0.6667, 0.3333, 0.4016], ["N", 0.8333, 0.6667, 0.4016], ["N", 0.8333, 0.1667, 0.4016], ["Ga", 0.0, 0.5, 0.3615], ["Ga", 0.1667, 0.8333, 0.3615], ["Ga", 0.0, 0.0, 0.3615], ["Ga", 0.1667, 0.3333, 0.3615], ["Ga", 0.3333, 0.6667, 0.3615], ["Ga", 0.3333, 0.1667, 0.3615], ["Ga", 0.5, 0.5, 0.3615], ["Ga", 0.6667, 0.8333, 0.3615], ["Ga", 0.5, 0.0, 0.3615], ["Ga", 0.6667, 0.3333, 0.3615], ["Ga", 0.8333, 0.6667, 0.3615], ["Ga", 0.8333, 0.1667, 0.3615], ["N", 0.1667, 0.6667, 0.3484], ["N", 0.3333, 1.0, 0.3484], ["N", 0.1667, 0.1667, 0.3484], ["N", 0.3333, 0.5, 0.3484], ["N", 0.5, 0.8333, 0.3484], ["N", 0.5, 0.3333, 0.3484], ["N", 0.6667, 0.6667, 0.3484], ["N", 0.8333, 1.0, 0.3484], ["N", 0.6667, 0.1667, 0.3484], ["N", 0.8333, 0.5, 0.3484], ["N", 0.0, 0.8333, 0.3484], ["N", 1.0, 0.3333, 0.3484], ["H", 0.3333, 1.0, 0.3276], ["H", 0.1667, 0.1667, 0.3276], ["H", 0.3333, 0.5, 0.3276], ["H", 0.5, 0.8333, 0.3276], ["H", 0.6667, 0.6667, 0.3276], ["H", 0.6667, 0.1667, 0.3276], ["H", 0.8333, 0.5, 0.3276], ["H", 0.0, 0.8333, 0.3276], ["H", 1.0, 0.3333, 0.3276], ["Ga", 0.9987, 0.5011, 0.001], ["Ga", 0.1762, 0.8403, 0.9967], ["Ga", 0.9979, 0.9956, 0.9986], ["Ga", 0.1694, 0.3303, 0.0001], ["Ga", 0.3364, 0.6659, 0.9996], ["Ga", 0.3326, 0.1718, 0.0009], ["Ga", 0.5225, 0.5066, 0.0001], ["Ga", 0.6697, 0.8356, 0.0013], ["Ga", 0.5089, 0.9954, 0.0024], ["Ga", 0.6568, 0.323, 0.9981], ["Ga", 0.8128, 0.6501, 0.9989], ["Ga", 0.8366, 0.1705, 0.0018], ["N", 0.17, 0.6701, 0.012], ["N", 0.3403, 0.0051, 0.0132], ["N", 0.1622, 0.162, 0.013], ["N", 0.3423, 0.4989, 0.0111], ["N", 0.4999, 0.8263, 0.0141], ["N", 0.4998, 0.3332, 0.014], ["N", 0.6701, 0.6761, 0.016], ["N", 0.8371, 0.0028, 0.0137], ["N", 0.6703, 0.166, 0.0143], ["N", 0.8279, 0.4917, 0.0123], ["N", 0.9962, 0.8241, 0.0093], ["N", 0.0055, 0.3367, 0.0134], ["Ga", 0.1676, 0.6682, 0.0524], ["Ga", 0.3341, 0.0007, 0.0528], ["Ga", 0.1657, 0.1658, 0.053], ["Ga", 0.3355, 0.5001, 0.0522], ["Ga", 0.5, 0.8319, 0.0537], ["Ga", 0.5002, 0.3333, 0.0533], ["Ga", 0.6671, 0.668, 0.0544], ["Ga", 0.834, 0.0002, 0.0532], ["Ga", 0.6672, 0.1673, 0.0535], ["Ga", 0.8319, 0.4985, 0.0526], ["Ga", 0.9992, 0.8314, 0.0514], ["Ga", 0.0007, 0.3337, 0.0533], ["N", 0.0, 0.5, 0.0662], ["N", 0.1667, 0.8333, 0.0662], ["N", 0.0, 0.0, 0.0662], ["N", 0.1667, 0.3333, 0.0662], ["N", 0.3333, 0.6667, 0.0662], ["N", 0.3333, 0.1667, 0.0662], ["N", 0.5, 0.5, 0.0662], ["N", 0.6667, 0.8333, 0.0662], ["N", 0.5, 0.0, 0.0662], ["N", 0.6667, 0.3333, 0.0662], ["N", 0.8333, 0.6667, 0.0662], ["N", 0.8333, 0.1667, 0.0662], ["Ga", 0.0, 0.5, 0.1063], ["Ga", 0.1667, 0.8333, 0.1063], ["Ga", 0.0, 0.0, 0.1063], ["Ga", 0.1667, 0.3333, 0.1063], ["Ga", 0.3333, 0.6667, 0.1063], ["Ga", 0.3333, 0.1667, 0.1063], ["Ga", 0.5, 0.5, 0.1063], ["Ga", 0.6667, 0.8333, 0.1063], ["Ga", 0.5, 0.0, 0.1063], ["Ga", 0.6667, 0.3333, 0.1063], ["Ga", 0.8333, 0.6667, 0.1063], ["Ga", 0.8333, 0.1667, 0.1063], ["N", 0.1667, 0.6667, 0.1194], ["N", 0.3333, 1.0, 0.1194], ["N", 0.1667, 0.1667, 0.1194], ["N", 0.3333, 0.5, 0.1194], ["N", 0.5, 0.8333, 0.1194], ["N", 0.5, 0.3333, 0.1194], ["N", 0.6667, 0.6667, 0.1194], ["N", 0.8333, 1.0, 0.1194], ["N", 0.6667, 0.1667, 0.1194], ["N", 0.8333, 0.5, 0.1194], ["N", 0.0, 0.8333, 0.1194], ["N", 1.0, 0.3333, 0.1194], ["Ga", 0.1667, 0.6667, 0.1594], ["Ga", 0.3333, 1.0, 0.1594], ["Ga", 0.1667, 0.1667, 0.1594], ["Ga", 0.3333, 0.5, 0.1594], ["Ga", 0.5, 0.8333, 0.1594], ["Ga", 0.5, 0.3333, 0.1594], ["Ga", 0.6667, 0.6667, 0.1594], ["Ga", 0.8333, 1.0, 0.1594], ["Ga", 0.6667, 0.1667, 0.1594], ["Ga", 0.8333, 0.5, 0.1594], ["Ga", 0.0, 0.8333, 0.1594], ["Ga", 1.0, 0.3333, 0.1594], ["N", 0.0, 0.5, 0.1725], ["N", 0.1667, 0.8333, 0.1725], ["N", 0.0, 0.0, 0.1725], ["N", 0.1667, 0.3333, 0.1725], ["N", 0.3333, 0.6667, 0.1725], ["N", 0.3333, 0.1667, 0.1725], ["N", 0.5, 0.5, 0.1725], ["N", 0.6667, 0.8333, 0.1725], ["N", 0.5, 0.0, 0.1725], ["N", 0.6667, 0.3333, 0.1725], ["N", 0.8333, 0.6667, 0.1725], ["N", 0.8333, 0.1667, 0.1725], ["Ga", 0.0, 0.5, 0.2126], ["Ga", 0.1667, 0.8333, 0.2126], ["Ga", 0.0, 0.0, 0.2126], ["Ga", 0.1667, 0.3333, 0.2126], ["Ga", 0.3333, 0.6667, 0.2126], ["Ga", 0.3333, 0.1667, 0.2126], ["Ga", 0.5, 0.5, 0.2126], ["Ga", 0.6667, 0.8333, 0.2126], ["Ga", 0.5, 0.0, 0.2126], ["Ga", 0.6667, 0.3333, 0.2126], ["Ga", 0.8333, 0.6667, 0.2126], ["Ga", 0.8333, 0.1667, 0.2126], ["N", 0.1667, 0.6667, 0.2257], ["N", 0.3333, 1.0, 0.2257], ["N", 0.1667, 0.1667, 0.2257], ["N", 0.3333, 0.5, 0.2257], ["N", 0.5, 0.8333, 0.2257], ["N", 0.5, 0.3333, 0.2257], ["N", 0.6667, 0.6667, 0.2257], ["N", 0.8333, 1.0, 0.2257], ["N", 0.6667, 0.1667, 0.2257], ["N", 0.8333, 0.5, 0.2257], ["N", 0.0, 0.8333, 0.2257], ["N", 1.0, 0.3333, 0.2257], ["H", 0.3333, 1.0, 0.2465], ["H", 0.1667, 0.1667, 0.2465], ["H", 0.3333, 0.5, 0.2465], ["H", 0.5, 0.8333, 0.2465], ["H", 0.6667, 0.6667, 0.2465], ["H", 0.6667, 0.1667, 0.2465], ["H", 0.8333, 0.5, 0.2465], ["H", 0.0, 0.8333, 0.2465], ["H", 1.0, 0.3333, 0.2465], ["O", 0.8306, 0.159, 0.9635], ["O", 0.9567, 0.158, 0.6942], ["Ta", 0.49, 0.5082, 0.8667], ["O", 0.8304, 0.1548, 0.613], ["O", 0.7642, 0.2443, 0.7097], ["O", 0.8899, 0.6283, 0.7917], ["Ta", 0.27, 0.2685, 0.7418], ["O", 0.6525, 0.5158, 0.8558], ["Ta", 0.4176, 0.0642, 0.9529], ["O", 0.4712, 0.9804, 0.6113], ["O", 0.2928, 0.232, 0.7065], ["O", 0.1733, 0.1072, 0.8101], ["O", 0.4279, 0.0716, 0.9161], ["Ta", 0.1571, 0.5169, 0.629], ["O", 0.8842, 0.5479, 0.9026], ["O", 0.1345, 0.428, 0.6645], ["O", 0.4546, 0.034, 0.6616], ["O", 0.8958, 0.0934, 0.7997], ["O", 0.0439, 0.0461, 0.866], ["O", 0.6651, 0.5411, 0.9725], ["O", 0.1956, 0.5765, 0.8486], ["O", 0.1966, 0.0664, 0.7511], ["O", 0.5935, 0.2424, 0.964], ["Ta", 0.8216, 0.9929, 0.629], ["Ba", 0.4291, 0.7966, 0.9132], ["O", 0.1471, 0.7209, 0.7077], ["O", 0.6487, 0.7435, 0.7606], ["O", 0.3717, 0.6961, 0.802], ["O", 0.1602, 0.4991, 0.9106], ["O", 0.0521, 0.4351, 0.7202], ["Ta", 0.9955, 0.764, 0.8156], ["O", 0.9576, 0.1079, 0.912], ["O", 0.2002, 0.6717, 0.656], ["Ba", 0.6358, 0.4204, 0.9265], ["O", 0.7905, 0.0222, 0.7316], ["O", 0.8202, 0.0494, 0.8533], ["O", 0.3159, 0.6434, 0.9608], ["O", 0.9867, 0.0161, 0.6109], ["O", 0.4006, 0.2722, 0.7714], ["Ba", 0.7205, 0.2458, 0.6582], ["O", 0.1791, 0.8516, 0.6125], ["O", 0.8387, 0.3278, 0.8202], ["O", 0.4928, 0.4992, 0.6106], ["O", 0.6898, 0.8495, 0.9636], ["Ta", 0.956, 0.7198, 0.8865], ["Ta", 0.3188, 0.0745, 0.7846], ["Ta", 0.8494, 0.9759, 0.8842], ["Ta", 0.9441, 0.289, 0.7975], ["O", 0.1168, 0.463, 0.791], ["Ta", 0.1521, 0.488, 0.9475], ["O", 0.0012, 0.6883, 0.8502], ["O", 0.1635, 0.8685, 0.7973], ["O", 0.0014, 0.5019, 0.6114], ["Ba", 0.1791, 0.6816, 0.7594], ["O", 0.8129, 0.6555, 0.6116], ["O", 0.7061, 0.9437, 0.9111], ["O", 0.8529, 0.2609, 0.7639], ["O", 0.6232, 0.7733, 0.6992], ["Ba", 0.9314, 0.9346, 0.7605], ["O", 0.9065, 0.9473, 0.6595], ["O", 0.1626, 0.3604, 0.6124], ["O", 0.1608, 0.336, 0.9617], ["O", 0.5103, 0.9673, 0.9649], ["O", 0.2021, 0.9927, 0.6598], ["Ta", 0.2625, 0.5315, 0.8195], ["O", 0.0022, 0.4962, 0.9628], ["Ba", 0.5736, 0.9418, 0.7814], ["O", 0.3847, 0.4653, 0.8328], ["O", 0.0787, 0.2901, 0.8299], ["Ba", 0.6316, 0.3979, 0.8063], ["Ba", 0.2047, 0.1284, 0.9139], ["O", 0.2376, 0.8966, 0.9614], ["Ta", 0.0877, 0.5534, 0.6888], ["O", 0.33, 0.1762, 0.963], ["Ba", 0.4753, 0.8052, 0.6525], ["Ta", 0.8152, 0.9519, 0.6956], ["Ta", 0.9061, 0.2364, 0.7254], ["Ba", 0.3181, 0.0025, 0.7081], ["O", 0.3998, 0.4807, 0.7372], ["O", 0.6739, 0.8398, 0.6117], ["O", 0.6527, 0.492, 0.6609], ["Ta", 0.8252, 0.011, 0.9457], ["O", 0.9118, 0.8728, 0.7092], ["O", 0.3458, 0.1661, 0.6132], ["O", 0.9196, 0.5061, 0.6751], ["O", 0.6616, 0.3442, 0.6112], ["O", 0.417, 0.3743, 0.8941], ["Ba", 0.9719, 0.3952, 0.8713], ["Ta", 0.0234, 0.0929, 0.8291], ["O", 0.3222, 0.6484, 0.6107], ["O", 0.5194, 0.6729, 0.881], ["Ta", 0.6488, 0.4971, 0.6248], ["O", 0.4669, 0.1296, 0.8081], ["O", 0.9188, 0.8788, 0.819], ["Ta", 0.3285, 0.0086, 0.632], ["O", 0.7216, 0.0032, 0.6615], ["O", 0.4233, 0.7599, 0.739], ["O", 0.9783, 0.0021, 0.9607], ["Ba", 0.1674, 0.2076, 0.6585], ["O", 0.1147, 0.8441, 0.9022], ["Ta", 0.5257, 0.6763, 0.7326], ["O", 0.3764, 0.9769, 0.7615], ["O", 0.8334, 0.7943, 0.8881], ["O", 0.0918, 0.2424, 0.7482], ["Ba", 0.9787, 0.7581, 0.6566]]}, "definitions": "The barrier for holes is the channel's valence edge less the insulator's, and that for electrons is the insulator's conduction edge less the channel's. By our own rule, the glass's valence edge passes over one filled level for every 20 anions, which in oxides usually puts it 0.2 to 0.7 eV under the highest, and with nitrogen can put it further. Its conduction edge passes over up to as many empty levels that are spread over fewer than ten atoms.", "run_times": ["r²SCAN and HSE06 on the channel's crystal (4 atoms): 11 s on 16 vCPUs (Intel Xeon).", "melt, quench and vibrations of the glass with PET-MAD, 6 runs (96 atoms): 1,093 to 2,024 s each on 4 vCPUs (AMD EPYC, Intel Xeon).", "r²SCAN relaxation of the glass in the DFT code, 6 runs (96 atoms): 195 to 939 s each on 16 vCPUs (AMD EPYC, Intel Xeon).", "levels of the glass in the DFT code, once with HSE06 and twice with dielectric-dependent PBE0, 6 runs (96 atoms): 274 to 909 s each on 16 vCPUs (AMD EPYC, Intel Xeon).", "melt and quench of the insulator on the channel with PET-MAD, 10 runs (273 atoms): 999 to 2,348 s each on 16 vCPUs (AMD EPYC, Intel Xeon).", "r²SCAN relaxation of the stack in the DFT code, 10 runs (363 atoms): 420 to 956 s each on 16 vCPUs (AMD EPYC, Intel Xeon)."]}